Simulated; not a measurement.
{"material": "amorphous Si₆₁Zr₃₉ oxide", "family": "optical oxide films and glasses", "design": {"base": "Si", "second": "Zr", "second_percent": 39, "third": null, "third_percent": 0, "fourth": null, "fourth_percent": 0}, "nominal_atomic_percent": {"O": 66.67, "Si": 20.33, "Zr": 13.0}, "method": "One cell of this glass, which learned potentials quenched from the melt and DFT then relaxed. One cell's values scatter about the glass's. Springs kept the hot anions from pairing. So fast a quench leaves more disorder than a real glass has, and the composition may really crystallise or unmix. VASP then calculated the cells in r²SCAN+rVV10 at one k-point, without spin. A cell counts as relaxed if no force is over 0.15 eV/Å. A learned potential proposes how the ions follow a strain or a field, and directions in which it slides are pinned. That can leave one cell's modulus a fifth too high. The moduli are Voigt's averages, an upper bound. Neighbours are counted within 1.32 times the cation's usual distance to its three nearest anions, and their means are over the cations. The mean bond length averages each kind of bond's median. The formation energy is from the elements' crystals and molecules, whose runs had their own cutoff and k-meshes, with no correction. The electrons' responses are plain r²SCAN's. The spectrum is of independent electrons on a finer mesh, with the empty bands raised by HSE06's shift. Tauc's line is fitted where α is 30,000 to 200,000 per cm, and no gap is given where it ends well below the cells' lowest transitions. The index is at 633 nm, from ε∞ in a finite field, with that spectrum's dispersion.", "check_against_measurements": {"summary": "Against measurements on dense films and bulk glasses of oxides and oxynitrides, this method's mean error, and its root-mean-square error in a change, were: density 1% low and 5% (45 cases); Young's modulus 18% low and 21% (29 cases); index 1% high and 3% (34 cases); dielectric constant κ 3% low and 37% (76 cases); Tauc gap 13% low and 23% (31 cases, and 1 with no value). Over amorphous materials of all sorts, they were 1% high and 2% for 50 bond lengths, and 1% high and 13% for 53 coordination numbers. No formation energy or thermal conductivity was compared.", "properties": {"density": {"bar": "met", "least_change_taken_as_resolved": "12%"}, "Young's modulus": {"bar": "missed, with an error in a change of 21% (23% among films), against a bar of 11% and 64% for predicting no change", "least_change_taken_as_resolved": "26%"}, "refractive index": {"bar": "missed, with an error in a change of 4.1% among films, against a bar of 3.5% and 19% for predicting no change", "least_change_taken_as_resolved": "7%"}, "dielectric constant κ": {"bar": "missed, with an error in a change of 37% (45% among films), against a bar of 15% and 90% for predicting no change", "least_change_taken_as_resolved": "57%"}, "Tauc gap": {"bar": "missed, with an error in a change of 23%, against a bar of 9% and 39% for predicting no change", "least_change_taken_as_resolved": "26%"}, "mean bond length": {"bar": "missed, with an error in a change of 2.7% among films, against a bar of 2% and 22% for predicting no change", "least_change_taken_as_resolved": "4%"}, "mean coordination number": {"bar": "missed, with an error in a change of 13% (15% among films), against a bar of 10% and 69% for predicting no change", "least_change_taken_as_resolved": "17%"}}}, "known_limit": "In the comparison with measurements, five of nine films with much La or Zr had a calculated κ of 1.6 to 1.8 times the measured one, though two of LaLuO₃ had a third too little. So a rise in κ that comes from adding either may not be real.", "atoms_in_the_cell": {"O": 66, "Si": 20, "Zr": 13}, "density_g_per_cm3": 3.412, "youngs_modulus_gpa": 85.57, "mean_coordination": 4.697, "mean_bond_length_angstrom": 1.854, "formation_energy_ev_per_atom": -3.19, "static_dielectric_constant": 9.066, "refractive_index": 1.737, "tauc_gap_ev": 5.636, "bulk_modulus_gpa": 59.894, "shear_modulus_gpa": 33.906, "electronic_dielectric_constant": 2.952, "hse06_gap_between_levels_at_gamma_ev": 5.475, "failures": [], "structure_from_the_learned_potential": {"cubic_cell_side_angstrom": 11.147, "positions_angstrom": {"O": [[6.468, 6.899, 3.699], [5.867, 9.341, 7.297], [5.508, 4.728, 8.505], [2.959, 0.993, 10.421], [7.051, 7.085, 10.643], [10.991, 1.834, 5.808], [6.497, 8.77, 1.436], [5.339, 10.194, 10.571], [6.717, 0.379, 8.272], [7.888, 5.22, 2.213], [3.632, 6.011, 10.632], [3.43, 10.694, 8.274], [6.114, 0.547, 4.545], [5.118, 7.513, 8.788], [8.89, 7.897, 2.606], [7.077, 4.555, 4.588], [4.456, 2.319, 8.319], [2.353, 2.14, 5.635], [3.695, 4.371, 6.627], [10.641, 10.591, 9.604], [3.683, 3.128, 1.306], [1.691, 5.147, 3.591], [10.158, 6.555, 7.55], [9.402, 1.605, 7.911], [1.106, 3.955, 6.972], [0.221, 1.905, 0.036], [10.152, 9.821, 1.102], [5.857, 4.119, 0.218], [8.632, 9.559, 7.978], [1.786, 6.3, 5.839], [8.508, 2.631, 5.557], [9.971, 5.955, 0.877], [2.292, 3.878, 9.884], [10.261, 8.144, 10.284], [1.079, 10.777, 2.477], [1.068, 7.312, 1.447], [10.814, 8.736, 6.067], [10.845, 6.809, 4.183], [9.276, 3.41, 0.86], [1.976, 7.994, 3.912], [7.761, 7.08, 8.17], [1.314, 2.593, 2.735], [8.791, 0.145, 5.882], [10.059, 10.151, 3.721], [6.076, 3.144, 6.496], [5.738, 11.144, 1.888], [8.18, 4.705, 7.026], [1.224, 1.428, 8.013], [5.69, 7.043, 6.167], [3.85, 0.978, 3.335], [8.768, 1.229, 10.84], [10.367, 4.332, 2.995], [1.031, 4.609, 1.156], [0.952, 6.129, 10.258], [1.137, 9.272, 8.062], [5.933, 2.44, 2.509], [9.949, 1.116, 2.074], [1.973, 10.589, 5.154], [2.435, 5.948, 8.232], [8.323, 6.884, 5.622], [3.883, 9.275, 1.499], [3.488, 8.293, 6.672], [1.356, 9.654, 11.074], [7.324, 9.029, 5.002], [8.013, 9.662, 10.476], [5.279, 4.898, 2.601]], "Si": [[6.835, 7.48, 5.14], [1.153, 2.349, 6.69], [5.187, 3.601, 1.601], [10.56, 10.811, 2.38], [1.262, 6.542, 4.298], [9.342, 4.715, 1.78], [5.459, 0.998, 3.115], [9.461, 1.562, 6.3], [8.645, 6.23, 7.147], [7.445, 3.764, 5.925], [4.883, 3.634, 7.495], [2.261, 5.102, 6.874], [5.37, 9.832, 1.027], [9.86, 1.922, 0.636], [0.812, 4.11, 2.725], [4.911, 7.992, 7.254], [10.9, 9.517, 10.823], [6.662, 5.356, 3.269], [2.368, 5.493, 9.773], [0.44, 6.086, 0.619]], "Zr": [[2.126, 2.617, 0.2], [6.937, 10.752, 6.099], [1.667, 11.04, 9.148], [2.035, 8.981, 1.909], [9.558, 8.332, 4.385], [1.743, 8.947, 6.064], [8.623, 0.257, 9.159], [6.942, 8.64, 9.098], [4.75, 0.557, 9.197], [10.368, 8.492, 8.085], [8.251, 8.18, 0.777], [2.079, 1.082, 4.02], [5.547, 5.726, 10.16]]}}, "structure_relaxed_by_dft": {"cubic_cell_side_angstrom": 11.091, "positions_angstrom": {"O": [[6.364, 6.899, 3.693], [5.822, 9.313, 7.292], [5.482, 4.678, 8.473], [2.932, 0.952, 10.378], [7.102, 6.994, 10.499], [11.0, 1.835, 5.742], [6.462, 8.606, 1.357], [5.361, 10.075, 10.455], [6.664, 0.428, 8.232], [7.801, 5.224, 2.232], [3.613, 5.985, 10.601], [3.394, 10.603, 8.214], [6.096, 0.503, 4.516], [5.145, 7.448, 8.764], [8.818, 7.868, 2.61], [6.952, 4.56, 4.6], [4.359, 2.301, 8.253], [2.433, 2.087, 5.635], [3.731, 4.377, 6.534], [10.55, 10.577, 9.572], [3.624, 3.089, 1.319], [1.709, 5.117, 3.564], [10.238, 6.424, 7.412], [9.369, 1.689, 7.841], [1.149, 3.935, 6.917], [0.161, 1.897, 0.043], [10.094, 9.783, 1.115], [5.829, 4.067, 0.239], [8.533, 9.652, 7.913], [1.811, 6.299, 5.797], [8.545, 2.72, 5.473], [9.877, 5.959, 0.876], [2.265, 3.843, 9.835], [10.179, 8.097, 10.253], [1.078, 10.755, 2.441], [1.031, 7.29, 1.439], [10.671, 8.724, 6.086], [10.837, 6.829, 4.154], [9.186, 3.427, 0.877], [2.032, 7.971, 3.858], [8.019, 7.234, 8.076], [1.282, 2.568, 2.734], [8.763, 0.213, 5.808], [10.04, 10.12, 3.733], [6.077, 3.049, 6.491], [5.778, 11.036, 1.839], [8.069, 4.697, 7.05], [1.212, 1.406, 7.989], [5.703, 6.99, 6.197], [3.819, 0.836, 3.276], [8.637, 1.251, 10.819], [10.295, 4.35, 3.013], [0.982, 4.587, 1.145], [0.926, 6.099, 10.181], [1.058, 9.158, 8.069], [5.871, 2.396, 2.512], [9.855, 1.133, 2.098], [1.868, 10.517, 5.168], [2.475, 5.914, 8.188], [8.307, 6.772, 5.539], [3.88, 9.219, 1.443], [3.462, 8.247, 6.662], [1.334, 9.61, 11.004], [7.332, 8.965, 5.041], [8.004, 9.619, 10.441], [5.187, 4.872, 2.599]], "Si": [[6.815, 7.422, 5.135], [1.208, 2.323, 6.664], [5.127, 3.559, 1.613], [10.504, 10.782, 2.38], [1.307, 6.531, 4.245], [9.258, 4.722, 1.806], [5.434, 0.925, 3.078], [9.455, 1.613, 6.226], [8.692, 6.166, 7.071], [7.4, 3.75, 5.902], [4.862, 3.596, 7.441], [2.291, 5.093, 6.816], [5.382, 9.725, 0.977], [9.748, 1.93, 0.659], [0.792, 4.091, 2.722], [4.884, 7.951, 7.244], [10.818, 9.487, 10.767], [6.557, 5.354, 3.272], [2.357, 5.46, 9.726], [0.41, 6.071, 0.6]], "Zr": [[2.073, 2.58, 0.207], [6.932, 10.71, 6.101], [1.639, 10.93, 9.108], [2.04, 8.945, 1.907], [9.505, 8.313, 4.366], [1.682, 8.867, 6.088], [8.579, 0.351, 9.09], [6.91, 8.658, 9.074], [4.697, 0.548, 9.139], [10.177, 8.38, 8.037], [8.272, 8.074, 0.742], [2.066, 1.052, 4.016], [5.534, 5.676, 10.129]]}}, "run_times": ["melt and quench on the learned potential PET-MAD-S 1.6 (with VASP's single points, to correct its pressure), 6 runs (99 to 102 atoms): 6,514 to 7,518 s each on 4 vCPUs (AMD EPYC).", "r²SCAN+rVV10 relaxation in VASP, 6 runs (99 to 102 atoms): 287 to 1,110 s each on 16 vCPUs (AMD EPYC, Intel Xeon).", "r²SCAN response to a field in VASP, 4 runs (99 to 102 atoms): 1,153 to 2,102 s each on 16 vCPUs (AMD EPYC, Intel Xeon).", "r²SCAN+rVV10 force constants in VASP, 4 runs (99 to 102 atoms): 569 to 837 s each on 16 vCPUs (AMD EPYC, Intel Xeon).", "r²SCAN+rVV10 elastic constants in VASP, 6 runs (99 to 102 atoms): 693 to 1,354 s each on 16 vCPUs (AMD EPYC, Intel Xeon).", "HSE06 levels in VASP, 4 runs (99 to 102 atoms): 165 to 218 s each on 16 vCPUs (Intel Xeon).", "r²SCAN optical spectrum in VASP, 4 runs (99 to 102 atoms): 631 to 1,020 s each on 16 vCPUs (AMD EPYC, Intel Xeon)."]}